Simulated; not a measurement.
{"property": "capture of carriers at a defect's level", "host": "wurtzite GaN", "formula": "GaN", "space_group": "P6_3mc", "defect": "O on a site of N next to an interstitial N", "symbol": "O_N–N_i", "level": "(+1/0)", "method": "Every value is calculated by DFT, and not measured, in our plane-wave PAW DFT code. Each is under its method's name: the screened hybrid HSE06; DD-r²SCAN, which is r²SCAN with a share of 1/ε∞ = 0.184 of unscreened exact exchange; the middle-range hybrid HISS; or plain r²SCAN, whose gap is too narrow. The cell has 156 sites, on r²SCAN's lattice, with one mean-value k-point and smooth cutoffs centred on 510 eV (HSE06 and HISS) and 540 eV (DD-r²SCAN and r²SCAN). Each charge's start came from a search of many sites, shapes and spins in r²SCAN and HSE06, on an earlier build, or from further HSE06 relaxations that bettered it. HSE06 relaxed those starts. To find two states that a downhill path joins, one charge's structure is then given the other charge and relaxed. Each method relaxed both states at those spins, and followed each along the line through the minima, with closed shells kept unpolarised. Lower electronic states were searched for at both minima's structures, and not at the other points. The points take a looser SCF tolerance than the default, which moved a test's energy by under 0.2 meV. Where the carrier leaves its orbital on the defect, the difference of the two curves is extended as a straight line. Levels have Kumagai and Oba's correction (Phys. Rev. B 89, 195205), and count from that method's own band edges. The ions beyond the cell are added, as a second vibration that a point charge displaces, to the relaxation energies, Huang–Rhys factors, light, barriers and cross-sections. Cross-sections follow Alkauskas, Yan and Van de Walle (Phys. Rev. B 90, 075202), on each method's anharmonic curves. All take HSE06's electron–phonon coupling with the bands within 26 meV of the edge, uncorrected for the cell's charge, and a point charge's Sommerfeld factor at HSE06's harmonic mean mass. That analysis is by our own code. There is no spin–orbit coupling, dispersion term, vibrational entropy or narrowing of the gap by vibrations.", "lab_check": {"result": "This kind missed most of the marks that were set before it was compared with measurements. Only its levels passed. The figures are HSE06's, mostly for Si, Ge and GaN, and no gate oxide or silicon nitride was checked.", "levels": "Passed in HSE06 and DD-r²SCAN, and missed in the other two. 55 of 57 were found, and missed by 0.13 eV on average (10% of the gap), and by up to 0.67. DD-r²SCAN's missed by 0.13, HISS's by 0.18 and r²SCAN's by 0.28. Differences within a host missed by 0.14 eV, which is 90% of their mean size, though those over 0.2 eV had the right sign in 93% of pairs. The only three in oxides (Ga₂O₃ and ZnO) were all about 0.4 eV too shallow (34 to 71% of their depth). HSE06's gaps of GaN and AlN are 8% too narrow, and the other hybrids' 5 to 16% too wide. Oxides' gaps may be further off.", "relaxation_energies": "Missed. 20 were too large by 0.17 eV on average (53% of the measured mean), as an offset and not a factor, and the other hybrids' were larger still. In GaN about 0.07 eV of that comes from how the measured ones are defined. Changes within a host were good to 28%, and those over 0.1 eV had the right sign in 96% of pairs. Ten phonon energies were 37% too low, largely as they leave out the ions beyond the cell.", "light": "Missed. All 16 energies were too low, by 0.45 eV on average (17%; DD-r²SCAN's missed by 12% and HISS's by 11%) and by up to 1.3 in ZnO, though changes over 0.2 eV within a host all had the right sign. Ten widths in GaN were within 11% on average, but their order was unreliable.", "cross_sections": "Missed badly. 30 of 44 got a value. The 16 that release under three times their relaxation energy were off by a median factor of 10, and by up to 10⁵. The other 14 were off by a median factor of about 6,000, and by up to 10¹⁰ or more, nearly all too low, as were all 7 at attractive centres.", "barriers": "Missed. The cross-sections' own had a value for only 11, which missed by 0.02 eV on average, or as much as their size. Of the 16 classical barriers on the curves, 8 were under 0.1 eV, and the rest were 0.12 to 2.3 eV. So a high barrier or a small cross-section here doesn't show that the real capture is slow."}, "known_error": "A random sample, of 69 levels of 25 defects, was repeated in HSE06 in a cell about twice as large, at one k-point. In gaps over 2 eV the levels moved by 0.3% of the gap on average, the relaxation energies by 1.5% of their mean and the barriers by 5% of theirs. In narrower gaps those were 1.3%, 7% and 27%, the last mostly in a few cases. Cross-sections typically moved under twofold, but at worst by over 10⁵ (in Ge). By the later, fuller set of those repeats, about one in nine distances between the minima, and one in seven Huang–Rhys factors, moved by 10% or more. Searching 26 crossings in all coordinates changed their barriers by about 20% of their mean, and lowered 5 by over 0.1 eV. In a small cell, VASP's HSE06 repeated 172 sums of the two relaxation energies to 0.3% of their mean in the wider gaps, and to 0.5% in the narrower. In one more it ended in another electronic state, and was 55% higher. A barrier that rests on an extended curve is rough. Searching 61 defects again, with three times the random moves, found a lower state at 7 of their 183 stable charges (4%).", "definitions": "Q is the mass-weighted distance along the straight line from the higher charge's minimum (x = 0) to the lower's (x = 1). A charge's relaxation energy is its energy at the other's structure above its own minimum. Its phonon energy is from the cell's curvature along Q about that minimum, and its Huang–Rhys factor counts the phonons in its relaxation. A barrier on the curves is the least classical energy at which the two states meet, with the carrier at its band's edge. Tunnelling or a crossing off the line can make a real activation energy far lower, and a repulsive centre's field adds to it. Marcus's is (released − λ)²/4λ, for the mean relaxation energy λ, where the two are within twofold. A capture is inverted if it releases more than the final charge's relaxation energy. Light's energies are vertical ones, between the level and that band's edge. They're given where they lie in the gap and both charges keep the carrier on the defect, and don't show that it glows. A width is at half height, for a Gaussian. It takes one vibration along the line for all those in the cell, and so is narrower than they would give wherever soft and stiff ones both take part. A cross-section is for direct capture by many phonons alone, into one final structure, and is the coefficient over √(3kT/m), with the density-of-states mass. It leaves out capture through excited or hydrogen-like states, other vibrations, Auger capture and light, so a real one can be far larger. The carrier is taken to be in its band, though many oxides trap holes by themselves. A host's atom between the sites, with an empty site beside it, has sometimes just swung aside by about 1 Å, with its bonds whole. A small v is a vacancy.", "notes_with_values_in_HSE06_unless_they_name_another_method": ["Some of these results are doubtful; see the notes after them."], "band_gap_eV": {"HSE06": 3.21, "DD-r²SCAN": 3.69, "HISS": 4.06, "r²SCAN": 2.36}, "level_above_valence_band_eV": {"HSE06": 1.16, "DD-r²SCAN": 1.42, "HISS": 1.58, "r²SCAN": 0.63}, "distance_between_the_minima_u½Å": {"HSE06": 3.55, "DD-r²SCAN": 3.52, "HISS": 3.2, "r²SCAN": 3.59}, "longest_move_of_an_atom_Å": {"HSE06": 0.41, "DD-r²SCAN": 0.41, "HISS": 0.38, "r²SCAN": 0.43}, "part_of_each_relaxation_energy_from_ions_beyond_the_cell_eV": 0.14, "states": [{"charge": 1, "net_spin_μB": 1, "structure_in_HSE06": "One O lies 0.74 Å from a 4-fold site of N, with 1 N at 1.33 Å and 2 Ga at 1.95 Å. Of the host's other atoms, these have drawn apart: Ga–N from 1.95 to 2.72 Å and Ga–N from 1.95 to 2.70 Å.", "relaxation_is_a_rough_one_from_an_extended_curve_in": "r²SCAN", "relaxation_energy_eV": {"HSE06": 1.27, "DD-r²SCAN": 1.32, "HISS": 1.39, "r²SCAN": 1.08}, "phonon_energy_meV": {"HSE06": 29, "DD-r²SCAN": 30, "HISS": 32, "r²SCAN": 28}, "Huang_Rhys_factor": {"HSE06": 41.0, "DD-r²SCAN": 41.0, "HISS": 41.0, "r²SCAN": 35.0}}, {"charge": 0, "net_spin_μB": 0, "structure_in_HSE06": "One O lies 0.93 Å from a 4-fold site of N, with 1 N at 1.43 Å and 2 Ga at 1.81 to 1.95 Å. Of the host's other atoms, these have drawn apart: Ga–N from 1.95 to 2.93 Å.", "relaxation_energy_eV": {"HSE06": 0.95, "DD-r²SCAN": 0.96, "HISS": 0.96, "r²SCAN": 0.88}, "phonon_energy_meV": {"HSE06": 35, "DD-r²SCAN": 35, "HISS": 35, "r²SCAN": 33}, "Huang_Rhys_factor": {"HSE06": 25.0, "DD-r²SCAN": 25.0, "HISS": 25.0, "r²SCAN": 24.0}}], "electron_capture": {"reaction": "O_N–N_i(+1) + e⁻ → O_N–N_i(0)", "centre": "attractive", "energy_released_eV": {"HSE06": 2.06, "DD-r²SCAN": 2.27, "HISS": 2.48, "r²SCAN": 1.73}, "barrier_on_the_curves_eV": {"HSE06": "not found, as the level stops moving", "DD-r²SCAN": "not found, as the level stops moving", "HISS": "not found, as the level stops moving", "r²SCAN": "not found, as the level stops moving"}, "Marcus's_barrier_eV": {"HSE06": 0.2, "DD-r²SCAN": 0.28, "HISS": 0.36, "r²SCAN": 0.15}, "emitted_light_eV": {"HSE06": 1.11, "DD-r²SCAN": 1.31, "HISS": 1.52, "r²SCAN": 0.86}, "its_width_at_0_K_eV": {"HSE06": 0.33, "DD-r²SCAN": 0.34, "HISS": 0.36, "r²SCAN": 0.32}, "absorbed_light_that_frees_the_carrier_eV": {"DD-r²SCAN": 3.59, "HISS": 3.87}, "no_cross_section": "The curves give none."}, "hole_capture": {"reaction": "O_N–N_i(0) + h⁺ → O_N–N_i(+1)", "centre": "neutral", "energy_released_eV": {"HSE06": 1.16, "DD-r²SCAN": 1.42, "HISS": 1.58, "r²SCAN": 0.63}, "barrier_rests_on_an_extended_curve_in": "DD-r²SCAN, HISS and r²SCAN", "barrier_on_the_curves_eV": {"HSE06": 0.0, "DD-r²SCAN": 0.0, "HISS": 0.01, "r²SCAN": 0.07}, "Marcus's_barrier_eV": {"HSE06": 0.0, "DD-r²SCAN": 0.02, "HISS": 0.03, "r²SCAN": 0.03}, "emitted_light_eV": {"DD-r²SCAN": 0.1, "HISS": 0.18}, "absorbed_light_that_frees_the_carrier_eV": {"HSE06": 2.11, "DD-r²SCAN": 2.38, "HISS": 2.54, "r²SCAN": 1.51}, "direct_multiphonon_cross_section_at_300_K_cm²": {"HSE06": 5.6e-15, "DD-r²SCAN": 5.7e-15, "HISS": 3.6e-15, "r²SCAN": 5.2e-16}, "its_range_among_the_hybrids_in_decades": 0.2, "in_HSE06": {"coupling_eV_per_u½Å": 0.013, "coupling_taken_at": "O_N–N_i(+1)", "Sommerfeld_factor_at_300_K": 1.0, "coefficient_at_300_K_cm³_per_s": 5.6e-08, "cross_section_cm²": {"150 K": 9.2e-15, "450 K": 4e-15}, "its_activation_energy_near_300_K_eV": -0.02}}, "agreement_between_methods": {"the_level_lies": {"in the gap's lower half": "HSE06, DD-r²SCAN, HISS and r²SCAN"}, "the_electron's_capture_is": {"inverted": "HSE06, DD-r²SCAN, HISS and r²SCAN"}, "the_hole's_capture_is": {"not inverted": "HSE06 and r²SCAN", "inverted": "DD-r²SCAN and HISS"}, "range_of_λ_among_the_hybrids_as_percent_of_its_mean": 6}, "atoms_in_HSE06": {"orbital_that_takes_the_carrier": "By Löwdin's projections at x = 0.5 and one k-point, which can make like atoms differ, it has 61% on N1 (mostly p) and 15% on O1 (mostly p), and 2% on the half of the atoms that is furthest from the defect.", "bonds_and_near_distances_that_change_most_Å_from_+1_to_0": ["Ga2–N1 2.698 → 2.113", "Ga1–O1 1.950 → 1.812", "N1–O1 1.333 → 1.433", "N3–Ga2 1.892 → 1.938", "Ga2–N2 1.892 → 1.938", "N4–Ga3 1.972 → 1.929"], "columns": "atom | place at x = 0, in Å from the defect's middle | move to x = 1, in Å | moments at x = 0 and 1, in μB | Bader charges likewise", "nearest_atoms": ["O1 | 0.00 0.00 0.00 | 0.04 -0.02 -0.24 | 0.16 0.00 | -0.88 -0.97", "N1 | -0.94 0.54 0.78 | 0.31 -0.18 0.20 | 0.63 0.00 | -0.52 -1.00", "Ga1 | -0.44 0.26 -1.88 | -0.03 0.02 -0.07 | 0.02 0.00 | 1.74 1.75", "Ga2 | 1.38 -0.79 1.13 | -0.18 0.10 0.04 | 0.02 0.00 | 1.72 1.78", "N2 | 1.14 -2.54 0.44 | -0.02 0.05 0.03 | 0.01 0.00 | -1.68 -1.68", "N3 | 2.77 0.28 0.44 | -0.05 0.00 0.03 | 0.01 0.00 | -1.68 -1.68", "N4 | 1.08 -0.62 3.02 | 0.04 -0.03 0.10 | 0.00 0.00 | -1.68 -1.68", "Ga3 | 2.69 0.30 3.69 | 0.01 -0.01 0.02 | 0.00 0.00 | 1.69 1.69"]}, "curves_in_HSE06": {"columns": "x | Q in u½Å | the cell's energy in eV above its own minimum, of O_N–N_i(+1) | of O_N–N_i(0). Brackets mark a point that the curve leaves out, as one charge's electrons are changing their state there or before it, and a dash one that wasn't obtained.", "points": ["-1.33 | -4.72 | 2.591 | (3.866)", "-0.99 | -3.52 | 1.409 | 2.665", "-0.67 | -2.38 | 0.619 | 1.826", "-0.34 | -1.22 | 0.154 | 1.235", "0.00 | 0.00 | 0.000 | 0.804", "0.25 | 0.89 | 0.076 | 0.543", "0.50 | 1.78 | 0.296 | 0.297", "0.75 | 2.67 | 0.652 | 0.092", "1.00 | 3.55 | 1.122 | 0.000", "1.33 | 4.72 | (1.614) | 0.245", "1.49 | 5.31 | – | 0.638", "1.69 | 6.00 | – | 1.455", "1.86 | 6.62 | – | 2.670"]}, "host_crystal": {"primitive_cell_Å": ["3.1839 0.0000 0.0000", "-1.5920 2.7574 0.0000", "0.0000 0.0000 5.1846"], "supercell_matrix": [[3, -1, 1], [-2, -3, 2], [1, -2, -2]], "nearest_image_Å": 12.6, "means_over_directions_in_r²SCAN": {"optical_permittivity": 5.43, "static_permittivity": 9.95, "mean_longitudinal_optical_phonon_meV": 91}, "masses_of_one_band_and_valley_in_HSE06": {"electron": {"density_of_states": 0.2, "harmonic_mean": 0.2}, "hole": {"density_of_states": 1.4, "harmonic_mean": 0.51}}}, "notes_on_the_results": {"notes_with_values_in_HSE06_unless_they_name_another_method": ["This O_N–N_i(+1) lies 0.51 eV above the lowest that was found at that charge, and so is metastable. The level between the two charges' lowest states is at 1.67 eV from the valence band's edge.", "In HSE06, DD-r²SCAN, HISS and r²SCAN the level stops moving along the line before it reaches the conduction band. An excited state, which an extended curve may follow, or other motions could still take it there, so this doesn't show that electrons are captured slowly."]}, "run_times": ["HSE06 relaxation and search for lower electronic states in our DFT code, 4 runs (157 atoms): 21 to 31 s each on one H100.", "HSE06 in our DFT code: both charges' relaxations, the points of both curves, and the searches for lower electronic states (157 atoms): 159 s on one H100.", "HSE06 relaxation of the perfect supercell, and band edges in the primitive cell, in our DFT code (156 atoms): 16 s on one H200.", "HSE06 electron–phonon couplings with the band edges in our DFT code (157 atoms): 128 s on one H100.", "DD-r²SCAN in our DFT code: both charges' relaxations, the points of both curves, and the searches for lower electronic states (157 atoms): 252 s on one H100.", "DD-r²SCAN relaxation of the perfect supercell, and band edges in the primitive cell, in our DFT code (156 atoms): 14 s on one H200.", "HISS in our DFT code: both charges' relaxations, the points of both curves, and the searches for lower electronic states (157 atoms): 211 s on one H100.", "HISS relaxation of the perfect supercell, and band edges in the primitive cell, in our DFT code (156 atoms): 27 s on one H200.", "r²SCAN in our DFT code: both charges' relaxations, the points of both curves, and the searches for lower electronic states (157 atoms): 864 s on 32 vCPUs (AMD EPYC 9755).", "r²SCAN relaxation of the perfect supercell, and band edges in the primitive cell, in our DFT code (156 atoms): 72 s on 32 vCPUs (Intel Xeon)."]}